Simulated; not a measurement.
{"formula": "Th(NO3)2(OH)2·2H2O", "space_group": "C2/c", "property": "lattice thermal conductivity", "of": {"temperature_K": 300}, "method": {"name": "the phonons' Boltzmann equation with three-phonon, four-phonon and isotope scattering, and wave-like tunnelling between branches, on forces from r²SCAN+rVV10", "program": "The DFT code, phono3py 4.13 and FourPhonon 1.3, with our own scripts for the force constants", "known_error": "In our tests near 300 K, some in PBEsol, crystals that were too anharmonic for this method or had imaginary modes came out at 0.3 to 4 times the measured value."}, "notes": ["An element's sites are numbered in the order in which the structure lists them.", "Wavevectors q are in the reciprocal axes of the conventional cell.", "The vibrations are calculated without spin–orbit coupling, which can shift them with such heavy atoms.", "The remaining notes are on the crystal's structure and ground state.", "The gap in r²SCAN+rVV10 is typically 20 to 30% too narrow, by our tests."], "caution": "Some of these results are doubtful; see the notes after them.", "structure": {"cell": {"a": 13.935, "b": 9.021, "c": 5.808, "beta": 102.33}, "sites": [["Th", "4e", 0, 0.1494, 0.25], ["N", "8f", 0.1689, 0.3697, 0.159], ["H", "8f", 0.0799, 0.3903, 0.6239], ["H", "8f", 0.1496, 0.0636, 0.9675], ["H", "8f", 0.1642, 0.274, 0.6594], ["O", "8f", 0.0784, 0.4013, 0.1364], ["O", "8f", 0.0862, 0.032, 0.9929], ["O", "8f", 0.0927, 0.2839, 0.6224], ["O", "8f", 0.1973, 0.247, 0.2516], ["O", "8f", 0.2245, 0.4569, 0.0914]], "relaxed_in": "r²SCAN+rVV10", "starting_structure": "a measured one from the Crystallography Open Database"}, "values": {"conductivity_W_per_m_K": null}, "ground_state": {"method": "r²SCAN+rVV10", "program": "dft", "energy_above_hull_meV_per_atom": 0, "magnetic_order": "none"}, "notes_on_the_results": {"notes": ["The conductivity isn't settled, since the calculation gives its phonons a mean width of 18.3% of their frequencies, counting none as over 100%, which is too wide for the method, whose limit is 8%. That width may be the method's error, since the crystal has stiff bonds, with phonons up to 3676 cm⁻¹, and where such bonds swing, as in a molecular ion, this method can overstate four-phonon scattering. Without four-phonon scattering, whose calculated rates are unsure once they are so high, the mean width would be 3.3%. The fitted force constants give no imaginary phonon.", "Much of the heat would pass by tunnelling between modes, which this method overestimates in a crystal of weakly bound layers, chains or molecules. The solution itself came to 1.23 W/(m K), as a mean over directions. That and the figures below may be far off, and count as no values. In our tests, crystals that were too anharmonic mostly came out at 0.4 to 0.9 times their measured conductivities, but CuI at 4 times. The force constants were fitted to the forces in 70 randomly displaced supercells, with Born charges found by perturbation theory with r²SCAN.", "By direction, the solution came to 1.56 W/(m K) along a, 1.24 along b and 0.92 along c, and its principal values are 0.88, 1.24 and 1.56. The lowest lies 2° from the normal to a and b. The lowest isn't settled, since much of it is tunnelling between modes, which this method overestimates across weakly bound layers or chains. The middle principal value, 1.24, may be too high, since 74% of it is tunnelling between modes, which this method overestimates across weakly bound chains or molecules.", "The heat capacity is 2.46 MJ/(m³ K). In displacements as large as classical thermal motion's, the cubic forces are 15% of the harmonic ones. The strongest bonds set that figure, which says little of a loosely held atom. Over all the modes, most of which carry little heat, the phonons' widths are on average 18.3% of their frequencies, and would be 3.3% without four-phonon scattering. Four-phonon collisions make 38% of the scattering of those that carry the heat.", "Half of the heat is carried by phonons below 38 cm⁻¹, and nine tenths below 171, in a spectrum that reaches 3676 and whose widest gap runs from 1674 to 3505. Half is carried by free paths of over 8.7 nm, in modes that hold 0.45% of the heat capacity. Half is carried by phonons that are faster than 2.0 km/s, and half by those that live longer than 4.2 ps. These medians follow whichever modes still carry the heat, so more scattering can raise them.", "By frequency, in steps of 50 cm⁻¹ from zero, the shares of the heat are 71, 15, 3, 2, 2, 1, 0 and 4%, with 1% above 400. By branch, counted from the lowest at each wavevector, the first 6 carry 27, 29, 25, 2, 1 and 1%, and the other 108 together 15%.", "These are the 8 modes with the largest shares of the heat on this mesh of 126 wavevectors, each with its number of equivalent wavevectors, its frequency, speed and lifetime, and their joint share: branch 3 at q = (1/3, 0, 0), ×2, 40 cm⁻¹, 4.5 km/s, 5.0 ps, 5.6%; branch 2 at q = (0, 0, 1/7), ×2, 17 cm⁻¹, 2.0 km/s, 23 ps, 5.2%; branch 1 at q = (0, 0, 1/7), ×2, 17 cm⁻¹, 2.0 km/s, 22 ps, 5.0%; branch 2 at q = (1/3, 0, 0), ×2, 19 cm⁻¹, 2.2 km/s, 17 ps, 4.6%; branch 3 at q = (0, 0, 1/7), ×2, 28 cm⁻¹, 3.1 km/s, 7.9 ps, 4.3%; branch 3 at q = (1/3, 0, −1/7), ×2, 43 cm⁻¹, 3.8 km/s, 5.0 ps, 4.2%; branch 1 at q = (1/3, 0, −1/7), ×2, 23 cm⁻¹, 2.1 km/s, 13 ps, 3.5%; branch 1 at q = (0, 1/3, 1/7), ×4, 29 cm⁻¹, 1.9 km/s, 6.2 ps, 3.0%. The modes nearest Γ also stand for the longer waves that the mesh misses, so their shares, and those of the lowest frequencies, depend on the mesh. The four-phonon rates are sampled at random, so the lifetime and share of a mode that is scattered mostly that way can be far off.", "It would be 34% higher without four-phonon scattering, the same with one isotope of each element, and the same by relaxation times. Tunnelling between modes gives 62% of it, or 0.76 W/(m K), which is left out of the shares of the heat above. Our own correction for the longest sound waves, which phono3py's mesh samples poorly, gives 8% of the conductivity. In grains of 100 nm, whose walls scatter every phonon, it is 1.16 W/(m K), or 94% as much. That includes 0.76 W/(m K) of tunnelling, which was calculated again with the walls' scattering added to the modes' widths. Of the heat in those grains, tunnelling aside, half is carried below 40 cm⁻¹ and nine tenths below 195, and the lowest three branches carry 79%. Tunnelling isn't calculated again for the mean values without four-phonon scattering and with one isotope of each element, but is held at 0.76 W/(m K).", "By the fitted force constants, the lowest optical mode at Γ is 69 cm⁻¹, moving the atoms mostly along c, with 64% of its kinetic energy on O (40% on O5 and 13% on O4) and 25% on Th; and the lowest mode of the waves that double the cell, at the zone-boundary point q = (1, 0, 0), is 33 cm⁻¹, moving the atoms mostly along c, with 72% of its kinetic energy on Th and 26% on O. Under 40 cm⁻¹ the fit can be off by tens of cm⁻¹, and can hide a weak instability. A mode can be low because its atoms are heavy, so these shares needn't show which atom is held most loosely.", "At 300 K its phonons are strongly damped. Heat then also shifts their frequencies, which is left out, and can change the value by a third or more. The widths and the four-phonon share may be too high, and the conductivity too low, since the crystal has stiff bonds, with phonons up to 3676 cm⁻¹, and where such bonds swing, as in a molecular ion, this method can overstate four-phonon scattering. Hydrogen's zero-point motion is large, and its effect on the force constants is left out. In our test, r²SCAN gave LiH 1.5 times its measured conductivity, and NaH 3 times a pressed pellet's.", "A separate calculation of its harmonic spectrum, by frozen waves, found no imaginary mode at its own wavevectors."]}, "run_times": {"this_property": ["Drawing of randomly displaced supercells: 5 s on 4 vCPUs (AMD EPYC).", "r²SCAN+rVV10 single point, 74 runs: from 9 s (114 atoms, 3 k-points) to 44 s (190 atoms, 2×2×2 k-mesh) on 16 vCPUs, summing to 22 min.", "r²SCAN DFPT permittivity and Born charges with their ground state (38 atoms, 32 k-points, further k-points of its own for the field's response): 17 s on 16 vCPUs (AMD EPYC).", "phono3py and FourPhonon, phonon Boltzmann transport with three-phonon scattering and randomly sampled four-phonon processes, after a fit of force constants to given forces (38 atoms, 126 three-phonon q-points): 15 min on 16 vCPUs (AMD EPYC).", "Together these used 9.9 vCPU-hours."]}}